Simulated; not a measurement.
{"formula": "La2YAs3", "space_group": "I4/mmm", "property": "Bader charges", "method": {"name": "r²SCAN+rVV10, with Bader's analysis of the density", "program": "our DFT code", "known_error": "In our tests on over 100 crystals, our DFT code's and VASP's mean charges of an element differed by 0.01 e in the median, and by about 0.3 e at most, in perchlorates, where our DFT code's match a calculation with all the electrons."}, "notes": ["Sites are numbered by element in the order of the structure's list, and are given only where an element's atoms differ by 0.05 e or more.", "A Bader charge is not an oxidation state: in a salt it's usually smaller, and in an alloy it also counts how the atoms share the space.", "Our own script averages the atoms' charges, and gives any maximum of the density on a bond between two like atoms of a non-metal or metalloid to those atoms.", "Electrons between the atoms, as in an electride, count as an atom's unless the density has a maximum there."], "caution": "The crystal's structure or ground state is in some doubt; see the notes after the results.", "structure": {"cell": {"a": 4.293, "c": 18.144}, "sites": [["La", "4e", 0, 0, 0.3347], ["Y", "2a", 0, 0, 0], ["As", "2b", 0, 0, 0.5], ["As", "4e", 0, 0, 0.1627]], "relaxed_in": "r²SCAN+rVV10", "starting_structure": "a calculated one from the Alexandria database"}, "values": {"mean_charges_e": {"La": 1.66, "Y": 1.85, "As": -1.72}, "charges_of_unlike_sites_e": {"As1": -1.78, "As2": -1.69}, "mean_basin_volumes_Å3": {"La": 22.3, "Y": 16.8, "As": 35.3}}, "ground_state": {"method": "r²SCAN+rVV10", "program": "our DFT code", "energy_above_hull_meV_per_atom": 32, "magnetic_order": "none"}, "notes_on_the_results": {"notes": ["The remaining notes are on the crystal's structure and ground state.", "Another structure of this formula, one from OQMD in space group P-3m1, lies 20 meV per atom below the crystal.", "The ground state's bands, in r²SCAN+rVV10, touch or overlap only slightly, and that functional can close a real gap."]}, "run_times": {"this_property": ["Our DFT code, r²SCAN+rVV10 single point with Bader charges (6 atoms, 512 k-points): 23 s on 4 vCPUs (Intel Xeon)."]}}